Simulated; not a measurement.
{"formula": "Cu3Ag", "space_group": "Cmmm", "property": "plasma frequency and Fermi velocity", "method": {"name": "r²SCAN", "program": "The DFT code and BoltzTraP2 26.3.1", "known_error": "In our tests on 28 metals, its plasma frequencies missed the measured ones by 13% in the median and were mostly too high, most of all in the magnets Fe and FeSn, at 1.7 and 2.6 times the measured."}, "notes": ["BoltzTraP2 interpolated the bands from 2245 irreducible k-points. The sums over the Fermi surface are at 300 K, without spin–orbit coupling. The plasma frequency is Drude's, unscreened. All electrons are taken to have one mean free path λ, which isn't calculated. Correlations that make electrons heavier are left out."], "caution": "The crystal's structure or ground state is in some doubt; see the notes after the results.", "structure": {"cell": {"a": 5.44, "b": 14.135, "c": 2.697}, "sites": [["Cu", "4e", 0.25, 0.25, 0], ["Cu", "4g", 0.2191, 0, 0], ["Cu", "4j", 0, 0.1296, 0.5], ["Ag", "4j", 0, 0.3802, 0.5]], "relaxed_in": "r²SCAN", "starting_structure": "a calculated one from the Open Quantum Materials Database"}, "values": {"plasma_frequency_eV": 8.33, "rms_fermi_velocity_1e5_m_per_s": 11.0, "resistivity_times_mean_free_path_1e-16_ohm_m2": 8.02, "lowest_plasma_frequency_eV": 8.19, "highest_plasma_frequency_eV": 8.41, "resistivity_times_mean_free_path_along_best_axis_1e-16_ohm_m2": 7.51, "resistivity_times_mean_free_path_along_worst_axis_1e-16_ohm_m2": 8.52}, "ground_state": {"method": "r²SCAN", "program": "dft", "energy_above_hull_meV_per_atom": 100, "magnetic_order": "none"}, "notes_on_the_results": {"notes": ["The plasma frequency is 8.41 eV along c, 8.40 along b and 8.19 along a, with a root mean square of 8.33. On their own k-mesh, these sums have 0.28 states per eV and atom at the Fermi level.", "The resistivity times λ is 7.51 × 10⁻¹⁶ Ω m² along c, 8.11 along b and 8.52 along a, with a harmonic mean of 8.02.", "The remaining notes are on the crystal's structure and ground state.", "Another structure of this formula, one from OQMD in space group P4/nmm, lies 42 meV per atom below the crystal."]}, "run_times": {"this_property": ["r²SCAN single point with band energies (8 atoms, 400 k-points, bands at 140 k-points): 31 s on 4 vCPUs (Intel Xeon).", "r²SCAN single point with band energies, 8 runs (8 atoms, 400 k-points): from 13 s (bands at 320 k-points) to 28 s (bands at 855 k-points) on 16 vCPUs (Intel Xeon), summing to 2.6 min.", "BoltzTraP2, band interpolation and Boltzmann transport, 4 runs (8 atoms, 8 bands): from 8 s (140 irreducible k-points) to 29 s (2,245 irreducible k-points) on 4 vCPUs (AMD EPYC), summing to 56 s.", "Together these used 48 vCPU-minutes."]}}